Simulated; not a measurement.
{"formula": "Rb2PtC2", "space_group": "P-3m1", "property": "dielectric response", "method": {"name": "r²SCAN perturbation theory, at 0 K", "program": "our DFT code", "known_error": "In our tests against measurements, in r²SCAN, electronic permittivities over 5, in transition metals' compounds, were typically 16% too high (12 crystals), and static ones under 20 in those compounds were 13% off (10, mostly measured at room temperature)."}, "notes": ["In our tests on crystals that have gaps under 1.5 eV and no Pb or Bi, the electronic permittivity was up to 40% off.", "The indices and the reflectance, at normal incidence, hold well below the gap and above the vibrations, and the polarisability is by Clausius and Mossotti's relation. A single permittivity is a mean over directions, and the single index and the reflectance follow from the mean electronic permittivity. The principal indices are listed lowest first, and the birefringence is their spread.", "Tensors have x along a and y in the plane of a and b, and a Born tensor is that of the atom at its site's listed position, with a row for each direction of the field.", "The listed frequencies are harmonic, at Γ and transverse, with each degenerate set given once. Stability away from Γ wasn't calculated.", "The values leave out spin–orbit coupling.", "The remaining notes are on the crystal's structure and ground state.", "In an intermetallic compound, boride, carbide or silicide of a transition metal, the gap in r²SCAN can be too wide as well as too narrow.", "With spin–orbit coupling a gap in r²SCAN is usually too narrow, so it needn't be nearer the real one than the gap without."], "caution": "Some of these results are doubtful; see the notes after them.", "values": {"static_permittivity": 11.5, "electronic_permittivity": 6.49, "ionic_permittivity": 4.99, "refractive_index": 2.55, "principal_refractive_indices": [1.815, 1.815, 3.589], "birefringence": 1.774, "reflectance_below_the_gap": 0.19, "electronic_polarisability_Å3_per_formula_unit": 20.3, "static_permittivity_tensor": [[5.74, 0, 0], [0, 5.74, 0], [0, 0, 22.9]], "electronic_permittivity_tensor": [[3.3, 0, 0], [0, 3.3, 0], [0, 0, 12.9]], "born_charges_e": [{"site": "Rb", "mean": 1.15, "tensor": [[1.23, 0, 0], [0, 1.23, 0], [0, 0, 0.98]]}, {"site": "Pt", "mean": -2.14, "tensor": [[-1.36, 0, 0], [0, -1.36, 0], [0, 0, -3.7]]}, {"site": "C", "mean": -0.08, "tensor": [[-0.55, 0, 0], [0, -0.55, 0], [0, 0, 0.87]]}], "infrared_active_frequencies_cm-1": [39, 93, 344, 550], "permittivity_that_each_adds": [3.28, 1.54, 0.09, 0.07], "other_optical_frequencies_cm-1": [64, 88, 411, 1840], "highest_polar_longitudinal_frequency_cm-1": 554}, "structure": {"cell": {"a": 5.397, "c": 5.207}, "sites": [["Rb", "2d", "1/3", "2/3", 0.281], ["Pt", "1a", 0, 0, 0], ["C", "2c", 0, 0, 0.3784]], "relaxed_in": "r²SCAN", "starting_structure": "a measured one from the Crystallography Open Database"}, "measured": ["The measured highest Raman-active phonon that isn't an LO mode is 1833 cm⁻¹, by Raman spectroscopy (quoted by Krüger, thesis, 2023).", "A measured frequency includes anharmonicity, which a harmonic one leaves out, and a mode that the measurement doesn't see can lie higher."], "ground_state": {"method": "r²SCAN", "program": "our DFT code", "energy_above_hull_meV_per_atom": 0, "magnetic_order": "none"}, "repeats": [{"of": "the dielectric response", "report": ["VASP calculated the response to a field from finite fields, and the vibrations at Γ from displacements in r²SCAN, for the crystal as our DFT code relaxed it.", "Electronic permittivity ε∞, with the ions held: 3.28 in the plane of a and b and 11.94 along c, with a mean of 6.17. Well below the gap and above the vibrations, the mean gives a refractive index of 2.484, and the birefringence is 1.643, with the higher index for a field along c.", "Born charges in e, as means over directions: Rb +1.15, Pt −2.13 (principal values −3.69, −1.35 and −1.35), C −0.08 (principal values −0.56, −0.56 and +0.87).", "Static permittivity, with the ions free and the cell held: 5.73 in the plane of a and b and 21.9 along c, with a mean of 11.1. Of the 4.96 that the ions add to the mean, 3.26 comes from the vibration at 39 cm⁻¹ (kinetic energy 56% Rb and 39% Pt) and 1.54 from that at 93 cm⁻¹ (56% Rb and 43% Pt). The polar vibrations' mean frequency, weighted by what each adds and taken over inverse squares, is 46 cm⁻¹.", "Optical vibrations at Γ, without the longitudinal shift, in cm⁻¹: 39*, 64, 88 (×2), 93* (×2), 344* (×2), 411 (×2), 549*, 1837. Those marked * are infrared-active. The lowest one's kinetic energy is 56% Rb and 39% Pt, and the highest one's 100% C. With the field that a long polar wave brings, the polar vibrations reach 555 cm⁻¹ at most, so the highest frequency is still the 1837 of one that isn't polar.", "VASP's response to a field is on a fixed k-mesh, and unlike our DFT code's has no test of its own error. We set its finite fields up to 2.5 times as strong as those from which VASP warns of tunnelling."]}], "notes_on_the_results": {"notes": ["The least direct gap is only 1.24 eV in r²SCAN, whose gaps are usually too narrow, so the electronic permittivity and the figures that grow with it may be too large. In our tests r²SCAN's ε∞ was 7% above measurement in GaAs, but 29% in Cu₂O, whose band edge has d states.", "Of the 4.99 that the ions add to the mean permittivity, 3.28 comes from the vibration at 39 cm⁻¹ (kinetic energy 56% Rb and 39% Pt) and 1.54 from that at 93 cm⁻¹ (56% Rb and 43% Pt). The polar vibrations' mean frequency, weighted by what each adds and taken over inverse squares, is 46 cm⁻¹.", "The lowest optical vibration's kinetic energy is 56% Rb and 39% Pt, and the highest one's 100% C.", "The structure's symmetry forbids piezoelectricity."]}, "run_times": {"this_property": ["Our DFT code, r²SCAN DFPT Γ-point phonons, permittivity and Born charges with their ground state (5 atoms, 180 k-points, 12×12×12 k-mesh for the density and further k-points of its own for the field's response): 3.6 min on 4 vCPUs (Intel Xeon Platinum 8488C).", "Our DFT code, r²SCAN DFPT Γ-point phonons with their ground state (5 atoms, 810 k-points): 77 s on 4 vCPUs (Intel Xeon 6975P-C).", "Together these used 20 vCPU-minutes."]}}